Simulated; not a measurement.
{"formula": "RbThSe2F", "space_group": "P2_1/m", "property": "barrier to an ion's migration", "of": {"ion": "Rb", "charge": 1, "mechanism": "vacancy", "path": "the easiest that leads in all three directions"}, "method": {"name": "r²SCAN+rVV10 in a supercell, on paths from nudged elastic bands in the learned potential PET-MAD", "program": "The DFT code, with UPET 0.3.1 and ASE 3.30 for the paths", "known_error": ""}, "notes": ["The barrier is the least energy, above the lowest form of one isolated vacancy, at which the hops that were found join into one network in three directions. The energy to make the vacancy, its binding to other defects, and zero-point motion are left out.", "The supercell has 60 atoms and repeats every 10.3 Å, with the crystal's lattice held. The vacancy is made by removing Rb⁺, against a uniform background charge, so no polaron goes with it.", "The potential's own figures and the size corrections come from structures that the learned potential PET-MAD relaxed and DFT didn't. The potential was trained on r²SCAN, and has no notion of charge.", "Each energy has its own size correction, for the strain between the defect and its periodic copies, which the potential finds in a cell of 240 atoms. By a sum over point charges, the charge's interaction with its copies makes the barrier too high by about 0.5 eV divided by the static permittivity, which wasn't calculated.", "The search follows a limited number of forms and hops, and can miss a lower path.", "Fixed settings of the search for hops, unless a run says otherwise: BFGS relaxes the defect's forms to 0.015 eV/Å or for 150 steps, whichever comes first. Each hop is first relaxed halfway along, in up to 5 of the roomiest ways past the atoms in between. Only hops that may bear on a barrier, and a few more, get a band, by one of those ways. Another way gets one only if its middle lies below that band's top, so a lower way can be missed. A band starts with 5 to 9 images between its ends, and has springs of 1 eV/Å² and the improved tangent. FIRE moves it to 0.3 eV/Å or for 25 steps, and then, with its top image climbing and looser limits for the others, to 0.04 eV/Å or for 80 steps. A band that passes a resting place is split there. A top image that hasn't settled is then moved on its own, by BFGS. A hop is given up if its ends relax to other places, if over 0.12 eV/Å is left on its top image, or if an atom jumps over 2.2 Å between images. In a larger cell BFGS relaxes each form and saddle to 0.01 eV/Å or for 110 steps, with a saddle kept from moving along its unstable mode, or along its band if none is found. It counts as lost there if its fastest atom's distance to one of its 4 nearest neighbours changes by over 0.3 Å. Any band still running 120 minutes into the search is stopped, and so is any relaxation at 180 minutes.", "Fixed settings of the denser bands in PET-MAD: up to 12 hops that still have no saddle, and may decide the easiest path or the barrier that was asked for, get such bands from two starts, and keep the lower. Those have 7 to 35 images between their ends, whatever number the run has set, and springs of 5 eV/Å². FIRE moves them whole for up to 250 steps, and only then do their top images climb, by BFGS. They are given up 220 minutes into the search, and in this potential the search's other two limits on time are 180 minutes longer than usual.", "Fixed settings of DFT's correction of a hop: it takes up to 10 quasi-Newton steps, which start from the potential's force constants and move no atom over 0.2 Å. They end once the next is predicted to change the energy by under 0.02 eV, or 0.06 after the last that is allowed, and that change is added. A saddle whose first forces reach 0.15 eV/Å (rms) is also tested by a step off it, if any step is left.", "The values leave out spin–orbit coupling.", "The remaining notes are on the crystal's structure and ground state.", "The gap in r²SCAN+rVV10 is typically 20 to 30% too narrow, by our tests."], "caution": "Some of these results are doubtful; see the notes after them.", "values": {"barrier_in_all_three_directions_eV": 1.41, "hops_calculated_in_DFT": [{"between": "two Rb sites", "length_Å": 5.43, "saddle_above_the_lowest_form_eV": 1.15}, {"between": "two Rb sites", "length_Å": 6.02, "saddle_above_the_lowest_form_eV": 1.21}, {"between": "two Rb sites", "length_Å": 6.05, "saddle_above_the_lowest_form_eV": 1.41}], "neighbours_of_the_moving_ion": {"at_the_limiting_saddle": "2 F at 2.67 Å and 2 Se at 2.99 Å", "nearest_other_atom_there": "Th at 3.87 Å", "nearest_F_there_had_they_not_moved": "2.56 to 2.60 Å", "nearest_F_when_it_is_on_its_lattice_site": "2 at 2.77 Å"}, "size_correction_in_the_barrier_eV": -0.18, "by_the_learned_potential_alone": {"barrier_in_all_three_directions_eV": 1.54, "energies_along_the_limiting_hop_without_size_correction_eV": [0.0, 0.2, 0.56, 0.96, 1.43, 1.72, 1.39, 0.9, 0.53, 0.18, 0.01], "limiting_hop_bows_by_Å": 0.4}}, "structure": {"cell": {"a": 7.89, "b": 4.332, "c": 9.403, "beta": 107.57}, "sites": [["Rb", "2e", 0.2068, 0.25, 0.3034], ["Th", "2e", 0.3086, 0.25, 0.8155], ["Se", "2e", 0.6803, 0.25, 0.3816], ["Se", "2e", 0.6977, 0.25, 0.9685], ["F", "2e", 0.0221, 0.25, 0.7573]], "relaxed_in": "r²SCAN+rVV10", "starting_structure": "a calculated one from the Alexandria database"}, "ground_state": {"method": "r²SCAN+rVV10", "program": "dft", "energy_above_hull_meV_per_atom": 38, "magnetic_order": "none"}, "notes_on_the_results": {"notes": ["For the vacancy, DFT's energy is that of a structure which the potential relaxed and DFT didn't, since DFT's forces on it were already small. The search tries no hop longer than 6.3 Å, and the 1.41 eV hop is nearly that long, so it may have missed a lower path.", "On the potential's vacancy and saddle, r²SCAN+rVV10 found forces of 0.07 eV/Å (rms). Relaxing the saddle in r²SCAN+rVV10 moved atoms by up to 0.09 Å. That took 1 step for the saddle.", "Of 4 candidate hops, the potential has a finished band for each. With no correction for the cell's size, it has the limiting hop's top at 1.72 eV. The lowest hop that this calculation left to the potential is one of 4.33 Å along b, with its top at 0.98 eV.", "The easiest path, which crosses the crystal along b, takes 0.84 eV, by a calculation that rests partly on structures which only the potential relaxed.", "To the potential this lattice is squeezed, with a mean pressure of 0.8 GPa, which can shift its own values.", "In the supercell the potential has 0.98 eV for the saddle that limits its own easiest path, and on the same structures, with no atom moved, a second potential, PET-OMat, has 0.82 eV."]}, "run_times": {"this_property": ["The learned potential PET-MAD, relaxations and nudged elastic bands for a vacancy's hops, then single points of the smaller cell in PET-OMat (59 atoms, at least 4 paths, minima and saddles relaxed again with 239 atoms): 2.4 min on 16 vCPUs (AMD EPYC).", "The learned potential PET-MAD, finite-difference Hessian to precondition DFT's steps, 4 runs (59 atoms): 30 to 42 s each on 4 vCPUs, summing to 2.3 min.", "r²SCAN+rVV10 single point, 7 runs (59 atoms, 1 k-point, charged cell): 57 to 73 s each on 4 vCPUs (Intel Xeon), summing to 7.8 min.", "Together these used 79 vCPU-minutes."]}}